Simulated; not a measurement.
{"formula": "CsKCuBr4", "space_group": "P2_1/m", "property": "refractive index and optical absorption", "method": {"name": "r²SCAN+rVV10 by independent particles, moved to HSE06's gap, without excitons, local fields, phonons or spin–orbit coupling", "program": "dft", "known_error": "We have no test on magnets, and in our tests on 54 other crystals with direct gaps over 1.2 eV, it missed the refractive index measured below the gap by 3% on average."}, "notes": ["The onsets share the error of HSE06's gap. In our tests on 44 magnetic insulators of 3d metals, HSE06 missed the measured gap, mostly an edge of absorption, by 0.7 eV on average, and was usually too wide.", "The remaining notes are on the crystal's structure and ground state.", "Without a U, the gap in r²SCAN+rVV10 of a compound with moments on an open d shell can be several times too narrow.", "r²SCAN+rVV10 can choose the wrong magnetic order, or give one to a crystal that really has none."], "caution": "Some of these results are doubtful; see the notes after them.", "structure": {"cell": {"a": 6.323, "b": 7.668, "c": 9.715, "beta": 100.76}, "sites": [["Cs", "2e", 0.2335, 0.25, 0.4132], ["K", "2e", 0.6628, 0.25, 0.9557], ["Cu", "2e", 0.1219, 0.25, 0.7929], ["Br", "2e", 0.1853, 0.25, 0.0418], ["Br", "2e", 0.7906, 0.25, 0.6331], ["Br", "4f", 0.282, 0.5181, 0.7461]], "relaxed_in": "r²SCAN+rVV10", "starting_structure": "a calculated one from the Alexandria database"}, "values": {"refractive_index_at_long_wavelengths": 1.9, "electronic_permittivity": 3.6, "refractive_index_at_589_nm": 1.86, "refractive_index_at_589_nm_by_polarisation": {"along b": 1.44, "at 37° from a": 1.98, "at 48° from c": 2.09}, "birefringence_at_long_wavelengths": 0.277, "birefringence_at_589_nm": 0.653, "abbe_number": null, "onset_of_direct_absorption_at_1_per_μm_eV": 1.63, "onset_above_band_gap_eV": 0.08, "onset_of_direct_absorption_at_10_per_μm_eV": 1.68, "direct_absorption_at_589_nm_per_μm": 1.4, "efficiency_of_an_ideal_solar_cell_0.5_μm_thick_by_direct_absorption_percent": 26.9}, "ground_state": {"method": "r²SCAN+rVV10", "program": "dft", "energy_above_hull_meV_per_atom": 30, "magnetic_order": "antiferromagnetic", "kind_of_order_is_decided_in_this_method": false}, "notes_on_the_results": {"notes": ["Every transition is moved up by 1.39 eV, which makes the least direct gap 1.58 eV, as in HSE06. The band gap in HSE06 is 1.55 eV, and without phonons nothing is absorbed between the two.", "The transition across r²SCAN+rVV10's least direct gap is forbidden or nearly so: its Kane energy 2|p|²/m is under 0.01 eV. No transition at that point up to 3.0 eV higher has a mean Kane energy of 1 eV. But absorption is strong just above that gap, so the transition across the least direct gap doesn't describe the edge.", "Some polarisation reaches 1 per μm at 1.62 eV, and at 2.03 eV all of them do, a spread of 0.41 eV. The first polarisation lies along b and the last at 36° from c, 90° apart.", "Up to 9 eV, the mean ε₂, smoothed by 0.1 eV, has 5 peaks, of which the lowest in energy and the most prominent are 2.9 at 1.7 eV, 1.5 at 2.5 eV, 0.92 at 4.8 eV and 1.2 at 5.7 eV.", "Light of 589 nm lies above the direct gap, so the index there is the real part of a complex one, which we haven't tested and which can change fast with the wavelength. The mean index rises by 0.2564 from 656 to 486 nm, for an Abbe number of 3.4, which doesn't count, since the crystal absorbs at or near those wavelengths.", "Sunlight (AM1.5G) offers 27.1 mA/cm² above the band gap of 1.55 eV, of which a film 500 nm thick on a mirror, with no reflection at its front, absorbs 23.3. With only the radiative loss of a perfect absorber with that gap, a film's efficiency would be 26.9%. That is as uncertain as the absorption near the edge.", "The shift exceeds the gap that it corrects, so the strength of the absorption near the edge is uncertain. Where that absorption is strong, the index is uncertain too, even at long wavelengths. In a magnet one shift for all transitions is crude, and those within an ion's own shell, which colour many such crystals, are missing.", "The remaining notes are on the crystal's structure and ground state.", "The magnetic order is undecided, since the lowest states are too close to rank with confidence.", "The gap depends on the order: in r²SCAN+rVV10 and on the same k-points, another state, with a net moment of 1.0 μB per formula unit, has a gap that is 0.10 eV narrower."]}, "run_times": {"this_property": ["HSE06 single point with band energies (28 atoms, 9 k-points, bands at 7 k-points, spin-polarised): 77 s on 32 vCPUs (Intel Xeon).", "r²SCAN+rVV10 single point with independent-particle optics (28 atoms, 48 k-points, 289 bands, k·p interpolation between the k-points, spin-polarised): 97 s on 16 vCPUs (AMD EPYC).", "r²SCAN+rVV10 single point with independent-particle optics (28 atoms, 48 k-points, 1 k-point for the optics, 37 empty bands, spin-polarised): 46 s on 16 vCPUs (AMD EPYC).", "Together these used 79 vCPU-minutes."]}}